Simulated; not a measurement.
{"formula": "Rb2AgSrCl5", "space_group": "Cmc2_1", "property": "band gap", "method": {"name": "HSE06, without phonons or spin–orbit coupling, but for the values that name the coupling", "program": "dft"}, "values": {"band_gap_eV": 4.6, "gap_type": "direct", "valence_top_at": "Γ", "conduction_bottom_at": "Γ", "least_direct_gap_eV": 4.6, "band_gap_with_spin_orbit_eV": 4.54}, "structure": {"cell": {"a": 4.352, "b": 18.347, "c": 13.183}, "sites": [["Rb", "4a", 0, 0.1105, 0], ["Rb", "4a", 0, 0.1258, 0.3825], ["Ag", "4a", 0, 0.4875, 0.2216], ["Sr", "4a", 0, 0.2037, 0.6824], ["Cl", "4a", 0, 0.05, 0.6341], ["Cl", "4a", 0, 0.2891, 0.0373], ["Cl", "4a", 0, 0.3054, 0.3266], ["Cl", "4a", 0, 0.3602, 0.6882], ["Cl", "4a", 0, 0.4996, 0.9107]], "relaxed_in": "r²SCAN+rVV10", "starting_structure": "a calculated one from the Alexandria database"}, "ground_state": {"method": "r²SCAN+rVV10", "program": "dft", "energy_above_hull_meV_per_atom": 22, "band_gap_eV": 3.56, "magnetic_order": "none"}, "notes_on_the_results": {"notes": ["The gap with spin–orbit coupling is HSE06's, less the 0.06 eV that the coupling takes from the gap in r²SCAN on this structure."], "on_the_method": {"known_error": "In our tests on ten ionic halides to which it gave 4 to 6 eV, HSE06 was 1.1 to 2.6 eV narrower than the measured band gap."}}, "run_times": {"this_property": ["HSE06 single point with band energies (18 atoms, 10 k-points, bands at 4 k-points): 43 s on 16 vCPUs (Intel Xeon).", "r²SCAN single point, 2 runs (18 atoms): 24 s (20 k-points) and 59 s (80 k-points) on 4 vCPUs (Intel Xeon).", "r²SCAN single point with band energies (18 atoms, 20 k-points, bands at 48 k-points): 25 s on 16 vCPUs (Intel Xeon).", "r²SCAN single point with band energies (18 atoms, 20 k-points, bands at 4 k-points): 26 s on 4 vCPUs (Intel Xeon).", "r²SCAN+SOC single point with band energies (18 atoms, 20 k-points, with a search for the band edges over many further k-points): 3.8 min on 16 vCPUs (Intel Xeon).", "Together these used 86 vCPU-minutes.", "Of these, the runs added for a study of the band edges with spin–orbit coupling (methods run: r²SCAN, r²SCAN+SOC) used 75 vCPU-minutes.", "A calculation may also rest on runs that weren't added for it."]}}